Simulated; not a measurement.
{"formula": "Hf5ZrRu4", "space_group": "P4/mmm", "property": "Mössbauer parameters", "of": {"nucleus": "99Ru"}, "method": {"name": "r²SCAN", "program": "dft", "known_error": "In our tests its isomer shifts missed 11 measured ones by 0.06 mm/s on average, of a range of 1.9."}, "notes": ["The parameters are for atoms at rest. Velocities are for the γ ray of 89.4 keV. The coupling is eQVzz, for the excited level's tabulated quadrupole moment Q of +231 mb (Stone, IAEA, INDC(NDS)-0833, 2021). A site's number counts its element's sites in the structure's order.", "The isomer shift is against Ru metal, from the density at the nucleus by a straight line that is fitted to the measured shifts of 11 sites. Four of those are complex ions, which we calculated in salts of our own choice. We haven't compared this nucleus's calculated couplings with measured ones.", "Spin–orbit coupling is left out, which can move the gradients at and beside Hf. In our tests it moved some heavy elements' by next to nothing, and Bi's in Bi₂Se₃ by over half."], "values": {"sites": {"Ru1": {"isomer_shift_mm_per_s": -0.1, "quadrupole_coupling_mm_per_s": -0.03, "Vzz_1e21_V_per_m2": -0.32, "asymmetry": 0, "Vzz_axis": "along c"}, "Ru2": {"isomer_shift_mm_per_s": -0.08, "quadrupole_coupling_mm_per_s": -0.03, "Vzz_1e21_V_per_m2": -0.33, "asymmetry": 0, "Vzz_axis": "along c"}}, "mean_isomer_shift_mm_per_s": -0.09}, "structure": {"cell": {"a": 3.234, "c": 17.154}, "sites": [["Hf", "1a", 0, 0, 0], ["Hf", "2g", 0, 0, 0.1886], ["Hf", "2g", 0, 0, 0.3764], ["Zr", "1d", 0.5, 0.5, 0.5], ["Ru", "2h", 0.5, 0.5, 0.0941], ["Ru", "2h", 0.5, 0.5, 0.2822]], "relaxed_in": "r²SCAN", "starting_structure": "a calculated one from the Alexandria database"}, "ground_state": {"method": "r²SCAN", "program": "dft", "energy_above_hull_meV_per_atom": 23, "magnetic_order": "none"}, "notes_on_the_results": {"notes": ["By Löwdin's projections, Ru1's d orbitals hold 7.42 electrons, and dxy + dx²−y² − (dxz + dyz)/2 − dz² is −0.01, with z along the axis of Vzz; Ru2's d orbitals hold 7.42 electrons, and dxy + dx²−y² − (dxz + dyz)/2 − dz² is −0.01, with z along the axis of Vzz. These counts move charge from anions to cations, so they compare only between sites with like neighbours, and to about 0.03 electron. A positive imbalance makes Vzz more positive, but uneven p orbitals, which aren't counted, often outweigh it."]}, "run_times": {"this_property": ["r²SCAN single point with electric field gradients (10 atoms, 2,166 k-points): 21 s on 16 vCPUs (AMD EPYC).", "r²SCAN single point with electric field gradients (10 atoms, 1,024 k-points): 49 s on 4 vCPUs (AMD EPYC).", "r²SCAN single point (10 atoms, 484 k-points): 34 s on 4 vCPUs (AMD EPYC).", "Together these used 11 vCPU-minutes."]}}